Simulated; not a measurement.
{"material": "amorphous SiO₂/largely crystalline HfO₂ with an oxide layer of 75% Pb and 25% Sr", "family": "dipole layers between amorphous silica and largely crystalline hafnia", "design": {"dopant": "Pb", "codopant": "Sr", "share": 25}, "added_cations_1e14_per_cm2": {"Pb": 5.44, "Sr": 1.81}, "method": "Learned potentials made this structure. NEP89 quenched the two films, and PET-MAD relaxed them, and then, with every mass set to 25 u, melted the middle of the stack at 5000 K, held it at 3200 K for 4.5 ps, cooled it to 1400 K in 9 ps and then to 100 K, and relaxed it. r²SCAN at 500 eV (PAW, Γ point, dipole correction) then relaxed it for up to 12 steps, towards 0.12 eV/Å. Atoms tagged 0 stayed where the potentials put them, and those tagged 2 moved as one body. The undoped stacks' and crystalline oxides' values were calculated beforehand in the DFT code, with the same PAW files. A threshold shift is the vacuum step of a blank, which is the same stack with a layer of HfO₂, less this stack's.", "check_against_measurements": "This method missed its check: for six elements, differences between mean shifts were 0.32 V off, where 0.25 was allowed and predicting no change gives 0.44. That supports a large change's direction, and not its size. The other quantities are unchecked. No measured shift was compared for Pb. Measured with Sr alone, in other stacks: the most negative of five caps of unknown dose (Kirsch et al., Applied Physics Letters, 2008), whose shifts were 0.25 to 0.6 V in size (Sivasubramani et al., VLSI Symposium 2007).", "limits": "There is no silicon channel, gate metal or fixed charge, and the layer was put at the interface by hand. The potentials have no explicit long-range electrostatics. PET-MAD's energies favour large dipoles more than r²SCAN's do, so it probably exaggerates differences between layers. The slab's free faces can set its gap. The melt's height is fixed by an assumed volume for each oxide, which the added thickness mostly repeats.", "note": "This is one small glass. Its step scatters from glass to glass by 0.6 to 1.2 V, depending on the layer, so only the mean of many is a prediction. A state's shares are as the DFT code divides it among the atoms, and another division would give other shares.", "zero_of_the_shifts": "The blank only adds HfO₂ to HfO₂, which should shift nothing, yet its vacuum step lies 0.26 ± 0.05 V from that of the stack with no layer, for an unknown cause. So the zero of these shifts is unsure by about that much, and those from the blank were mostly more negative than the measured ones.", "threshold_shift_of_all_cells_V": {"mean": -1.01, "standard_error": 0.082, "cells": 128, "mean_from_the_stack_with_no_layer": -0.745}, "r2SCAN": {"vacuum_step_hafnia_less_silica_eV": -0.631, "slab_gap_eV": 3.776, "highest_filled_state_shares": {"O": 0.77, "Si": 0.04, "Hf": 0.0, "Pb": 0.19, "Sr": 0.0}, "lowest_empty_state_shares": {"O": 0.4, "Si": 0.02, "Hf": 0.02, "Pb": 0.56, "Sr": 0.01}, "threshold_shift_V": 0.177, "largest_force_left_eV_per_angstrom": 0.075, "dopants": {"Pb": {"effective_coordination_number": 3.25, "oxygen_bond_angstrom": 2.328, "share_of_its_oxygens_on_Si": 0.68, "share_of_its_oxygens_on_Hf": 0.53}, "Sr": {"effective_coordination_number": 5.87, "oxygen_bond_angstrom": 2.515, "share_of_its_oxygens_on_Si": 0.54, "share_of_its_oxygens_on_Hf": 0.77}}, "Si_O_Si_bridges": 37, "oxygens_on_one_Si": 22, "O_O_bonds": 0}, "structure_from_the_learned_potentials": {"cell_angstrom": [10.5, 10.5, 30.0], "elements": "O O Si Si Si O O O Si O O Si O O Si O Si O Si Si O O O O O Si O Si O O O O Si O Si Si O O Si O O O O Si O O O O O O Si O O Si O O O O O O Si O Si O Si Si O O O Si Si O O O O O O O Hf O O Hf O Hf O Hf Hf O Hf O Hf Hf O O Hf O O O Hf O O O O O O Hf O O Hf O O Hf O O Hf O Hf O Hf O Hf Hf Hf O Hf O Hf O O O Hf O O O O O O O O O Hf O O Hf Pb O O Pb Pb O O Pb Pb O O O Pb Sr Sr O", "tags": "1110001110011001101110100001111000000010001001111010111100111110101110002211112111212211122112112221222112211121111121111221221112121211221111121111111111111111", "positions_angstrom": [[8.626, 0.129, 11.138], [7.403, 2.56, 11.583], [0.674, 6.572, 11.162], [5.177, 0.056, 7.041], [10.236, 8.836, 7.426], [8.065, 0.122, 8.74], [5.54, 4.418, 10.863], [3.333, 0.458, 10.337], [8.015, 0.865, 14.94], [1.141, 4.42, 7.82], [4.697, 5.555, 5.86], [4.774, 4.055, 9.486], [7.933, 10.086, 15.933], [2.021, 5.082, 5.455], [1.091, 3.98, 6.254], [3.952, 8.54, 12.93], [2.75, 7.455, 12.954], [6.965, 6.523, 7.003], [9.449, 10.478, 9.73], [6.839, 4.088, 11.831], [1.084, 6.269, 9.613], [5.476, 10.496, 8.604], [7.964, 6.838, 9.37], [4.266, 1.364, 6.641], [8.49, 2.088, 7.011], [3.159, 6.142, 5.986], [2.283, 10.496, 5.67], [4.86, 0.863, 9.878], [0.739, 5.295, 12.135], [0.32, 0.83, 10.045], [8.035, 5.088, 11.371], [9.384, 10.019, 6.631], [2.674, 8.983, 6.184], [4.204, 9.258, 6.761], [2.622, 1.268, 6.654], [8.585, 3.684, 6.667], [8.774, 4.814, 7.847], [2.877, 6.382, 7.573], [1.908, 1.284, 9.803], [6.706, 0.15, 6.434], [2.934, 7.616, 5.302], [1.292, 8.655, 7.015], [1.966, 2.709, 10.462], [8.154, 0.487, 7.162], [1.854, 2.555, 6.075], [2.035, 5.166, 16.499], [3.296, 4.763, 9.515], [3.539, 6.009, 12.752], [7.147, 2.14, 15.46], [9.471, 7.399, 7.234], [2.69, 3.781, 16.003], [7.084, 4.106, 6.076], [7.028, 7.504, 11.804], [7.38, 0.955, 11.803], [5.914, 0.487, 11.128], [7.873, 4.055, 18.326], [10.009, 3.853, 5.821], [5.543, 4.683, 8.224], [3.357, 3.306, 17.484], [1.728, 7.707, 11.681], [8.131, 6.671, 10.981], [5.864, 4.644, 16.889], [3.161, 0.164, 16.841], [2.164, 1.002, 8.213], [6.765, 5.237, 18.085], [2.068, 5.464, 8.636], [7.569, 0.607, 13.388], [4.833, 2.426, 9.437], [9.652, 1.173, 15.254], [8.352, 6.4, 7.866], [6.032, 5.204, 6.75], [10.206, 9.215, 9.007], [9.349, 3.287, 23.054], [1.844, 10.147, 22.435], [9.361, 1.779, 20.829], [9.228, 6.703, 19.765], [5.747, 1.814, 17.974], [0.488, 3.803, 18.803], [3.286, 8.548, 22.883], [8.743, 9.055, 18.431], [7.786, 4.04, 21.143], [9.567, 7.061, 17.723], [9.928, 8.631, 24.698], [5.958, 3.73, 21.957], [1.874, 1.552, 24.36], [3.055, 1.511, 22.697], [4.071, 2.15, 19.267], [4.806, 5.615, 21.828], [5.409, 2.743, 16.234], [4.103, 3.329, 22.849], [8.661, 1.368, 22.849], [1.923, 10.14, 20.223], [6.057, 5.705, 19.524], [6.785, 4.703, 23.594], [5.914, 10.296, 21.768], [8.788, 1.305, 18.227], [9.74, 6.981, 22.812], [7.187, 7.694, 24.625], [5.911, 6.567, 23.673], [0.365, 8.818, 20.552], [9.854, 10.122, 22.558], [1.479, 3.503, 22.56], [1.955, 8.599, 24.513], [6.648, 1.894, 22.406], [1.58, 0.051, 16.312], [0.6, 6.874, 24.273], [1.698, 6.763, 22.575], [0.44, 0.042, 18.83], [0.574, 6.778, 20.717], [2.447, 5.813, 20.562], [1.867, 4.978, 24.583], [9.836, 10.338, 17.062], [1.475, 2.9, 15.408], [7.145, 0.491, 20.178], [7.607, 2.463, 19.584], [3.062, 0.492, 18.48], [8.694, 5.191, 22.814], [4.221, 0.853, 20.844], [0.544, 3.172, 20.668], [8.054, 8.882, 21.153], [4.311, 6.86, 20.114], [2.998, 5.124, 22.874], [0.486, 3.336, 24.254], [7.488, 6.697, 17.83], [8.357, 8.49, 23.22], [9.87, 1.37, 24.541], [7.384, 7.274, 20.111], [10.309, 4.972, 21.342], [9.658, 5.795, 16.212], [7.354, 10.284, 23.217], [2.256, 4.921, 18.599], [9.89, 5.161, 24.594], [5.664, 3.075, 20.075], [5.371, 8.339, 22.436], [7.366, 6.7, 22.118], [3.114, 8.478, 20.804], [3.916, 6.714, 23.935], [4.282, 10.472, 23.121], [3.7, 6.382, 18.35], [2.766, 3.458, 19.985], [9.219, 10.203, 20.061], [0.921, 6.629, 18.598], [1.652, 1.47, 20.993], [0.662, 10.22, 24.147], [5.084, 8.252, 11.044], [5.697, 8.375, 19.75], [6.372, 4.302, 13.342], [5.237, 5.862, 14.322], [2.425, 3.903, 12.313], [3.974, 9.283, 16.785], [4.009, 3.879, 15.05], [1.34, 1.015, 14.301], [6.204, 9.779, 17.732], [3.965, 1.26, 15.938], [9.661, 7.177, 11.291], [10.34, 8.444, 16.448], [10.07, 7.02, 14.349], [2.328, 7.614, 16.619], [9.723, 3.427, 16.714], [1.822, 7.475, 14.294]]}, "structure_after_r2SCAN": {"cell_angstrom": [10.5, 10.5, 30.0], "elements": "O O Si Si Si O O O Si O O Si O O Si O Si O Si Si O O O O O Si O Si O O O O Si O Si Si O O Si O O O O Si O O O O O O Si O O Si O O O O O O Si O Si O Si Si O O O Si Si O O O O O O O Hf O O Hf O Hf O Hf Hf O Hf O Hf Hf O O Hf O O O Hf O O O O O O Hf O O Hf O O Hf O O Hf O Hf O Hf O Hf Hf Hf O Hf O Hf O O O Hf O O O O O O O O O Hf O O Hf Pb O O Pb Pb O O Pb Pb O O O Pb Sr Sr O", "tags": "1110001110011001101110100001111000000010001001111010111100111110101110002211112111212211122112112221222112211121111121111221221112121211221111121111111111111111", "positions_angstrom": [[8.611, 0.07, 11.122], [7.416, 2.504, 11.519], [0.663, 6.558, 11.134], [5.177, 0.056, 7.041], [10.236, 8.836, 7.426], [8.065, 0.122, 8.74], [5.558, 4.388, 10.853], [3.307, 0.454, 10.336], [7.993, 0.782, 14.84], [1.141, 4.42, 7.82], [4.697, 5.555, 5.86], [4.772, 4.047, 9.484], [7.925, 9.99, 15.806], [2.021, 5.082, 5.455], [1.091, 3.98, 6.254], [3.981, 8.502, 12.83], [2.782, 7.416, 12.861], [6.965, 6.523, 7.003], [9.446, 10.468, 9.725], [6.867, 4.031, 11.796], [1.061, 6.264, 9.584], [5.476, 10.496, 8.604], [7.952, 6.833, 9.364], [4.266, 1.364, 6.641], [8.49, 2.088, 7.011], [3.159, 6.142, 5.986], [2.283, 10.496, 5.67], [4.832, 0.855, 9.867], [0.731, 5.282, 12.105], [0.305, 0.835, 10.036], [8.064, 5.022, 11.315], [9.384, 10.019, 6.631], [2.674, 8.983, 6.184], [4.204, 9.258, 6.761], [2.622, 1.268, 6.654], [8.585, 3.684, 6.667], [8.774, 4.814, 7.847], [2.877, 6.382, 7.573], [1.894, 1.284, 9.796], [6.706, 0.15, 6.434], [2.934, 7.616, 5.302], [1.292, 8.655, 7.015], [1.957, 2.719, 10.423], [8.154, 0.487, 7.162], [1.854, 2.555, 6.075], [1.994, 5.09, 16.331], [3.297, 4.767, 9.516], [3.573, 5.98, 12.616], [7.14, 2.065, 15.357], [9.471, 7.399, 7.234], [2.654, 3.71, 15.829], [7.084, 4.106, 6.076], [7.005, 7.397, 11.805], [7.35, 0.902, 11.748], [5.882, 0.458, 11.098], [7.82, 3.962, 18.142], [10.009, 3.853, 5.821], [5.543, 4.683, 8.224], [3.317, 3.228, 17.303], [1.733, 7.69, 11.614], [8.131, 6.615, 10.967], [5.821, 4.586, 16.699], [3.128, 0.104, 16.654], [2.164, 1.002, 8.213], [6.728, 5.156, 17.906], [2.068, 5.464, 8.636], [7.488, 0.517, 13.316], [4.806, 2.418, 9.421], [9.628, 1.098, 15.102], [8.352, 6.4, 7.866], [6.032, 5.204, 6.75], [10.206, 9.215, 9.007], [9.331, 3.2, 22.875], [1.825, 10.06, 22.256], [9.336, 1.702, 20.653], [9.203, 6.641, 19.617], [5.68, 1.731, 17.776], [0.44, 3.729, 18.632], [3.268, 8.46, 22.705], [8.724, 8.97, 18.268], [7.761, 3.961, 20.963], [9.551, 6.986, 17.574], [9.91, 8.544, 24.52], [5.932, 3.647, 21.785], [1.856, 1.465, 24.181], [3.037, 1.424, 22.518], [4.043, 2.066, 19.093], [4.788, 5.53, 21.656], [5.372, 2.67, 16.049], [4.085, 3.242, 22.671], [8.643, 1.281, 22.67], [1.915, 10.058, 20.056], [6.019, 5.608, 19.345], [6.767, 4.616, 23.415], [5.902, 10.201, 21.587], [8.786, 1.225, 18.062], [9.722, 6.894, 22.634], [7.169, 7.607, 24.446], [5.893, 6.48, 23.494], [0.347, 8.732, 20.384], [9.836, 10.035, 22.38], [1.461, 3.416, 22.381], [1.937, 8.512, 24.335], [6.634, 1.804, 22.208], [1.544, -0.005, 16.144], [0.582, 6.786, 24.095], [1.679, 6.676, 22.396], [0.428, -0.051, 18.67], [0.558, 6.698, 20.552], [2.434, 5.716, 20.382], [1.848, 4.891, 24.404], [9.84, 10.27, 16.907], [1.432, 2.847, 15.215], [7.115, 0.406, 19.978], [7.588, 2.382, 19.423], [3.029, 0.417, 18.294], [8.676, 5.104, 22.636], [4.168, 0.747, 20.652], [0.517, 3.084, 20.496], [8.003, 8.806, 20.977], [4.281, 6.758, 19.93], [2.98, 5.037, 22.696], [0.468, 3.248, 24.075], [7.468, 6.608, 17.67], [8.338, 8.403, 23.041], [9.852, 1.283, 24.363], [7.354, 7.19, 19.942], [10.297, 4.893, 21.166], [9.615, 5.73, 16.057], [7.336, 10.197, 23.039], [2.216, 4.825, 18.425], [9.872, 5.074, 24.416], [5.637, 2.972, 19.906], [5.353, 8.252, 22.258], [7.346, 6.619, 21.944], [3.083, 8.376, 20.626], [3.898, 6.627, 23.756], [4.264, 10.384, 22.943], [3.673, 6.286, 18.17], [2.725, 3.362, 19.807], [9.197, 10.11, 19.885], [0.898, 6.544, 18.435], [1.612, 1.379, 20.824], [0.644, 10.133, 23.969], [5.103, 8.153, 10.973], [5.66, 8.288, 19.58], [6.434, 4.229, 13.319], [5.26, 5.82, 14.23], [2.43, 3.898, 12.283], [3.952, 9.231, 16.594], [3.972, 3.822, 14.872], [1.33, 0.945, 14.125], [6.172, 9.709, 17.579], [3.899, 1.21, 15.736], [9.648, 7.154, 11.27], [10.348, 8.367, 16.308], [10.086, 7.021, 14.254], [2.327, 7.545, 16.508], [9.667, 3.363, 16.523], [1.868, 7.407, 14.2]]}, "run_times": ["melt and quench of 2 cells with the learned potential PET-MAD, 64 runs (160 atoms): 2,044 to 4,398 s each on 4 vCPUs (AMD EPYC, Intel Xeon).", "r²SCAN relaxation, 128 runs (160 atoms): 132 to 1,260 s each on 16 vCPUs (AMD EPYC, Intel Xeon).", "HSE06 single point, 4 runs (160 atoms): 402 to 963 s each on 16 vCPUs (AMD EPYC, Intel Xeon)."]}